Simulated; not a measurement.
{"formula": "AgCd2GaO4", "space_group": "I-42m", "property": "lattice thermal conductivity", "of": {"temperature_K": 600}, "method": {"name": "the phonons' Boltzmann equation with three-phonon, four-phonon and isotope scattering but none by electrons, and wave-like tunnelling between branches, on forces from r²SCAN", "program": "The DFT code, phono3py 4.13 and FourPhonon 1.3, with our own scripts for the force constants", "known_error": "In our tests near 300 K, some in PBEsol, crystals that were too anharmonic for this method or had imaginary modes came out at 0.3 to 4 times the measured value."}, "notes": ["The crystal is taken as perfectly ordered, and any mixing of its elements on one kind of site, as in a solid solution, would usually lower the conductivity, and greatly if their masses differ widely.", "In r²SCAN the crystal has no gap, or one of under 0.1 eV. Heat that electrons carry, which is most of a good metal's, is left out, and so is their scattering of phonons. In our test, InAs, InSb and black phosphorus, whose calculated gaps are under 0.1 eV, came within 13% of their measured conductivities. Cu, TiC and θ-TaN came within 15% of the lattice's part in published calculations that have that scattering, but W was 4 times as high. Al was about 2 to 3.5 times as high as published even without it. TiN, HfN, TaC and NbC, which were checked for their high values, were 4 to 9 times as high as published lattice parts.", "The supercells' electrons are smeared by 0.2 eV, which weakens any anomaly that comes from the Fermi surface.", "Wavevectors q are in the reciprocal axes of the conventional cell.", "The remaining notes are on the crystal's structure and ground state.", "r²SCAN puts Cu's and Ag's filled d levels too high, so such a compound's gap is typically 0.8 to 1.5 eV too narrow, and can close."], "caution": "Some of these results are doubtful; see the notes after them.", "values": {"conductivity_W_per_m_K": null}, "structure": {"cell": {"a": 5.182, "c": 8.828}, "sites": [["Ag", "2a", 0, 0, 0], ["Cd", "4d", 0, 0.5, 0.25], ["Ga", "2b", 0, 0, 0.5], ["O", "8i", 0.2083, 0.2083, 0.382]], "relaxed_in": "r²SCAN", "starting_structure": "a calculated one, made by putting other elements into a structure from the Materials Project or the Crystallography Open Database and relaxing it with the learned potential PET-OMat"}, "ground_state": {"method": "r²SCAN", "program": "dft", "energy_above_hull_meV_per_atom": 80, "magnetic_order": "none"}, "notes_on_the_results": {"notes": ["The conductivity isn't settled, since in displacements as large as thermal motion's at 600 K the cubic forces are 32.0% of the harmonic ones, and we trust force constants of the lattice at rest only up to 30%. The fitted force constants give no imaginary phonon.", "Its phonons' widths are on average 15.9% of their frequencies, counting none as over 100%, where we trust this perturbation theory only up to 8%. Without four-phonon scattering, whose calculated rates are unsure once they are so high, the mean width would be 7.5%. The solution itself came to 0.71 W/(m K), as a mean over directions. That and the figures below may be far off, and count as no values. In our tests, crystals that were too anharmonic mostly came out at 0.4 to 0.9 times their measured conductivities, but CuI at 4 times. The force constants were fitted to the forces in 140 randomly displaced supercells, without the long-range forces of Born charges, which need a gap.", "By direction, the solution came to 0.74 W/(m K) in the plane of a and b, and 0.65 along c.", "The heat capacity is 2.65 MJ/(m³ K). In displacements as large as classical thermal motion's, the cubic forces are 32% of the harmonic ones. The strongest bonds set that figure, which says little of a loosely held atom. Over all the modes, most of which carry little heat, the phonons' widths are on average 15.9% of their frequencies, and would be 7.5% without four-phonon scattering. Four-phonon collisions make 46% of the scattering of those that carry the heat.", "Half of the heat is carried by phonons below 80 cm⁻¹, and nine tenths below 309, in a spectrum that reaches 648 and whose widest gap runs from 497 to 575. Half is carried by free paths of over 1.0 nm, in modes that hold 5.4% of the heat capacity. Half is carried by phonons that are faster than 1.5 km/s, and half by those that live longer than 0.69 ps. These medians follow whichever modes still carry the heat, so more scattering can raise them.", "By frequency, in steps of 50 cm⁻¹ from zero, the shares of the heat are 32, 33, 16, 3, 3, 3, 2, 0, 3 and 5%, with 1% above 500. By branch, counted from the lowest at each wavevector, the first 6 carry 11, 16, 7, 5, 5 and 6%, and the other 18 together 50%.", "These are the 8 modes with the largest shares of the heat on this mesh of 1,210 wavevectors, each with its number of equivalent wavevectors, its frequency, speed and lifetime, and their joint share: branch 1 at q = (1/11, 0, 0), ×4, 11 cm⁻¹, 1.8 km/s, 22 ps, 3.5%; branch 1 at q = (0, 0, 1/5), ×2, 17 cm⁻¹, 2.1 km/s, 12 ps, 1.9%; branch 2 at q = (0, 0, 1/5), ×2, 17 cm⁻¹, 2.1 km/s, 12 ps, 1.9%; branch 2 at q = (1/11, 0, 1/5), ×8, 21 cm⁻¹, 2.2 km/s, 3.6 ps, 1.9%; branch 1 at q = (1/11, 0, 1/5), ×8, 11 cm⁻¹, 1.5 km/s, 5.5 ps, 1.4%; branch 2 at q = (1/11, 0, 0), ×4, 12 cm⁻¹, 2.1 km/s, 6.4 ps, 1.3%; branch 2 at q = (1/11, 1/11, 1/5), ×8, 19 cm⁻¹, 1.8 km/s, 4.3 ps, 1.3%; branch 1 at q = (1/11, 1/11, 0), ×4, 11 cm⁻¹, 1.3 km/s, 15 ps, 1.1%. The modes nearest Γ also stand for the longer waves that the mesh misses, so their shares, and those of the lowest frequencies, depend on the mesh. The four-phonon rates are sampled at random, so the lifetime and share of a mode that is scattered mostly that way can be far off.", "It would be 90% higher without four-phonon scattering, the same with one isotope of each element, and the same by relaxation times, which treat every collision as resisting the flow. Tunnelling between modes gives 47% of it, or 0.34 W/(m K), which is left out of the shares of the heat above. Our own correction for the longest sound waves, which phono3py's mesh samples poorly, gives 4% of the conductivity. In grains of 100 nm, whose walls scatter every phonon, it is 0.70 W/(m K), or 99% as much. Of the heat in those grains, tunnelling aside, half is carried below 84 cm⁻¹ and nine tenths below 318, and the lowest three branches carry 32%. With the bulk crystal's tunnelling, the conductivity within such a grain is 0.73 W/(m K) along a, 0.73 along b and 0.63 along c. Tunnelling isn't calculated again for the mean values without four-phonon scattering, with one isotope of each element and in grains, but is held at 0.34 W/(m K).", "By the fitted force constants, the lowest optical mode at Γ is 38 cm⁻¹, moving the atoms mostly along c, with 76% of its kinetic energy on Ag and 10% on Cd; and the lowest mode of the waves that double the cell, at q = (1/2, 0, 1/2), is 29 cm⁻¹, moving the atoms mostly along c, with 92% of its kinetic energy on Ag. Under 40 cm⁻¹ the fit can be off by tens of cm⁻¹, and can hide a weak instability.", "At 600 K its phonons are strongly damped. Heat then also shifts their frequencies, which is left out, and can change the value by a third or more.", "A separate calculation of its harmonic spectrum, by frozen waves, found no imaginary mode at its own wavevectors."]}, "run_times": {"this_property": ["Drawing of randomly displaced supercells: 2 s on 4 vCPUs (AMD EPYC).", "r²SCAN single point, 144 runs: from 9 s (24 atoms, 45 k-points) to 60 s (40 atoms, 50 k-points) on 16 vCPUs, summing to 61 min.", "phono3py and FourPhonon, phonon Boltzmann transport with three-phonon scattering and randomly sampled four-phonon processes, after a fit of force constants to given forces (8 atoms, 1,210 three-phonon q-points): 2.1 min on 16 vCPUs (Intel Xeon).", "Together these used 17 vCPU-hours."]}}